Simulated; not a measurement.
{"formula": "CePd2Sn2", "space_group": "P2_1/m", "property": "Mössbauer parameters", "of": {"nucleus": "119Sn"}, "method": {"name": "r²SCAN", "program": "dft", "known_error": "In our tests its isomer shifts missed 27 measured ones by 0.12 mm/s on average, and its splittings were typically a quarter off, and too large for tin(II)."}, "notes": ["The parameters are for atoms at rest. Velocities are for the γ ray of 23.87 keV. The splitting has the sign of eQVzz, for the excited level's tabulated quadrupole moment Q of −132 mb (Stone, IAEA, INDC(NDS)-0833, 2021). A site's number counts its element's sites in the structure's order.", "The hyperfine field rests on the calculated magnetic order, leaves out its orbital and dipolar parts, and isn't given as a value. At Sb in Pd₂MnSb it was 15% too large (Phys. Rev. C 13, OSTI 7362589).", "The isomer shift is against CaSnO₃ or SnO₂, from the density at the nucleus by a straight line that is fitted to the measured shifts of 27 sites. How well it ranks similar crystals hasn't been tested.", "Spin–orbit coupling is left out, which can move the gradients at and beside Ce and Sn. In our tests it moved some heavy elements' by next to nothing, and Bi's in Bi₂Se₃ by over half.", "The gradients are those of the magnetic state, whose order, uneven filling of the orbitals or slight distortion can give a site a gradient or an asymmetry that the structure's symmetry forbids.", "The remaining notes are on the crystal's structure and ground state.", "r²SCAN leaves the 4f electron of trivalent Ce at the Fermi level, which can make an insulator a metal. A partly filled 4f shell has several states in r²SCAN, and a calculation can end in one that is up to 0.1 eV per atom above the lowest.", "r²SCAN can give a metal moments that are too large, or that the real one lacks, and can choose the wrong order."], "caution": "The crystal's structure or ground state is in some doubt; see the notes after the results.", "structure": {"cell": {"a": 4.64, "b": 4.617, "c": 10.503, "beta": 91.29}, "sites": [["Ce", "2e", 0.239, 0.25, 0.2446], ["Pd", "2e", 0.2558, 0.25, 0.6289], ["Pd", "2e", 0.7889, 0.25, 0.001], ["Sn", "2e", 0.2798, 0.25, 0.8767], ["Sn", "2e", 0.7499, 0.25, 0.5004]], "relaxed_in": "r²SCAN", "starting_structure": "a calculated one from the Materials Project"}, "values": {"sites": {"Sn1": {"isomer_shift_mm_per_s": 1.7, "quadrupole_splitting_mm_per_s": -0.27, "Vzz_1e21_V_per_m2": 3.04, "asymmetry": 0.66, "Vzz_axis": "at 37° to its shortest bond (to Pd)", "contact_hyperfine_field_T": null}, "Sn2": {"isomer_shift_mm_per_s": 1.76, "quadrupole_splitting_mm_per_s": 1.09, "Vzz_1e21_V_per_m2": -13.2, "asymmetry": 0.06, "Vzz_axis": "along c", "contact_hyperfine_field_T": null}}, "mean_isomer_shift_mm_per_s": 1.73}, "ground_state": {"method": "r²SCAN", "program": "dft", "energy_above_hull_meV_per_atom": 0, "magnetic_order": "antiferromagnetic", "kind_of_order_is_decided_in_this_method": false}, "notes_on_the_results": {"notes": ["At Sn1 the calculation gives a contact hyperfine field of size 0.4 T.", "At Sn2 the calculation gives a contact hyperfine field of size 2.2 T.", "By Löwdin's projections, Sn1's valence shell holds 1.38 s and 2.92 p electrons, of which the p orbital along the axis of Vzz holds 0.95 electrons, and the two across it 0.99 each on average; Sn2's valence shell holds 1.38 s and 2.80 p electrons, of which the p orbital along the axis of Vzz holds 1.07 electrons, and the two across it 0.87 each on average. These counts move charge from anions to cations, so they compare only between sites with like neighbours, and to about 0.03 electron. In our tests such counts followed large changes of a gradient, but not always those of about 10%. In a few test crystals an s electron was worth about +3.6 mm/s of shift, and a p electron −0.4.", "The remaining notes are on the crystal's structure and ground state.", "The crystal's relaxation began in space group P4/nmm with 10 atoms in the primitive cell, and didn't keep that symmetry.", "The magnetic order is undecided, since the lowest states are too close to rank with confidence."]}, "run_times": {"this_property": ["r²SCAN single point with electric field gradients, 2 runs (20 atoms, spin-polarised): 2.6 min (192 k-points) and 6.6 min (420 k-points) on 16 vCPUs (AMD EPYC).", "r²SCAN single point (20 atoms, 192 k-points, spin-polarised): 99 s on 16 vCPUs (AMD EPYC).", "Together these used 2.9 vCPU-hours."]}}